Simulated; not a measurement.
{"material": "amorphous SiO₂/largely crystalline HfO₂ with an oxide layer of 75% B and 25% Pm", "family": "dipole layers between amorphous silica and largely crystalline hafnia", "design": {"dopant": "B", "codopant": "Pm", "share": 25}, "added_cations_1e14_per_cm2": {"B": 5.44, "Pm": 1.81}, "method": "Learned potentials made this structure. NEP89 quenched the two films, and PET-MAD relaxed them, and then, with every mass set to 25 u, melted the middle of the stack at 5000 K, held it at 3200 K for 4.5 ps, cooled it to 1400 K in 9 ps and then to 100 K, and relaxed it. r²SCAN in our DFT code at 500 eV (PAW, Γ point, dipole correction) then relaxed it for up to 12 steps, towards 0.12 eV/Å. Atoms tagged 0 stayed where the potentials put them, and those tagged 2 moved as one body. The undoped stacks' and crystalline oxides' values were calculated beforehand in our DFT code, with the same PAW files. A threshold shift is the vacuum step of a blank, which is the same stack with a layer of HfO₂, less this stack's. The learned potential is poor for open 4f shells, so it melted La in place of Pm, and only the DFT relaxation tells the two apart. There Pm is trivalent, with its 4f electrons held in the core, so their levels are left out of the gap.", "check_against_measurements": "This method missed its check: for six elements, differences between mean shifts were 0.32 V off, where 0.25 was allowed and predicting no change gives 0.44. That supports a large change's direction, and not its size. The other quantities are unchecked. No measured shift was compared for B. No measured shift was compared for Pm.", "limits": "There is no silicon channel, gate metal or fixed charge, and the layer was put at the interface by hand. The potentials have no explicit long-range electrostatics. PET-MAD's energies favour large dipoles more than r²SCAN's do, so it probably exaggerates differences between layers. The slab's free faces can set its gap. The melt's height is fixed by an assumed volume for each oxide, which the added thickness mostly repeats.", "note": "This is one small glass. Its step scatters from glass to glass by 0.6 to 1.2 V, depending on the layer, so only the mean of many is a prediction. A state's shares are as our DFT code divides it among the atoms, and another division would give other shares.", "caution": "Some of these results are doubtful; see the notes after them.", "zero_of_the_shifts": "The blank only adds HfO₂ to HfO₂, which should shift nothing, yet its vacuum step lies 0.26 ± 0.05 V from that of the stack with no layer, for an unknown cause. So the zero of these shifts is unsure by about that much, and those from the blank were mostly more negative than the measured ones.", "threshold_shift_of_all_cells_V": {"mean": -0.311, "standard_error": 0.077, "cells": 128, "mean_from_the_stack_with_no_layer": -0.047}, "r2SCAN": {"vacuum_step_hafnia_less_silica_eV": -1.072, "slab_gap_eV": 4.291, "highest_filled_state_shares": {"O": 0.94, "Si": 0.0, "Hf": 0.05, "B": 0.0, "Pm": 0.0}, "lowest_empty_state_shares": {"O": 0.42, "Si": 0.0, "Hf": 0.58, "B": 0.0, "Pm": 0.0}, "threshold_shift_V": -0.521, "largest_force_left_eV_per_angstrom": 0.34, "dopants": {"B": {"effective_coordination_number": 2.97, "oxygen_bond_angstrom": 1.376, "share_of_its_oxygens_on_Si": 0.41, "share_of_its_oxygens_on_Hf": 0.47}, "Pm": {"effective_coordination_number": 5.17, "oxygen_bond_angstrom": 2.372, "share_of_its_oxygens_on_Si": 0.18, "share_of_its_oxygens_on_Hf": 0.73}}, "Si_O_Si_bridges": 44, "oxygens_on_one_Si": 8, "O_O_bonds": 0}, "structure_from_the_learned_potentials": {"cell_angstrom": [10.5, 10.5, 29.0], "elements": "O O O Si O O Si O O Si Si Si O O Si Si O Si O Si O Si Si Si O O Si O Si O O O Si Si O O Si O O Si O O Si O O O O O O O O O O Si O Si Si O O Si O O O O O O O O Si O O O O O O O Hf Hf Hf Hf Hf Hf O Hf O Hf O O O O Hf O Hf O O O Hf O O Hf O O O O O O Hf Hf O O O O Hf Hf O O O O O O O O O O Hf O O O O O Hf Hf Hf Hf O Hf O Hf O O O O O Hf B O B O O B O O O O O Pm Pm O O O B B O B", "tags": "10010000100000111011110111110010001010000100001011110011000110000111010121122221211111121222112222112211111121212121211121222121221122221212122111111111111111111111", "positions_angstrom": [[1.214, 0.303, 12.704], [1.394, 6.51, 7.498], [8.62, 4.161, 5.241], [0.633, 6.228, 10.889], [8.257, 10.079, 8.78], [5.277, 7.773, 5.712], [3.845, 8.242, 6.28], [9.301, 0.424, 6.679], [4.779, 8.429, 10.168], [4.896, 7.31, 8.991], [1.675, 0.043, 8.866], [8.517, 4.153, 8.369], [9.757, 8.275, 7.412], [2.667, 0.768, 7.829], [8.246, 9.941, 10.405], [7.045, 2.2, 11.056], [5.79, 2.469, 12.044], [6.628, 7.547, 6.566], [4.534, 5.898, 9.706], [2.574, 0.302, 11.901], [4.079, 2.244, 10.007], [8.179, 6.502, 13.627], [4.367, 3.67, 6.283], [4.388, 8.334, 11.734], [9.701, 9.948, 11.145], [10.224, 4.971, 11.347], [8.648, 4.64, 11.267], [0.781, 7.256, 12.139], [2.022, 5.938, 6.116], [6.277, 7.185, 8.133], [7.436, 8.622, 10.914], [3.202, 4.806, 6.149], [3.911, 0.792, 6.819], [8.727, 9.536, 7.33], [6.556, 2.601, 9.553], [3.847, 7.892, 7.884], [10.214, 10.259, 12.68], [3.892, 2.138, 5.861], [4.679, 3.568, 7.873], [0.535, 7.675, 8.219], [0.061, 2.708, 6.41], [8.304, 3.086, 11.538], [7.195, 4.681, 5.911], [7.486, 8.92, 6.499], [1.434, 8.998, 8.462], [0.747, 5.16, 5.399], [7.901, 8.01, 13.152], [3.81, 9.864, 6.038], [0.031, 7.061, 9.641], [7.39, 0.647, 11.036], [5.733, 8.391, 12.616], [3.291, 1.681, 12.352], [7.202, 4.192, 7.449], [10.064, 4.243, 6.06], [7.855, 5.557, 12.332], [3.578, 5.625, 10.999], [5.148, 2.332, 8.801], [7.341, 6.294, 5.85], [0.371, 0.977, 8.665], [4.258, 2.678, 11.56], [2.259, 0.159, 10.337], [2.702, 7.331, 5.526], [9.688, 4.899, 7.512], [8.979, 2.593, 8.485], [5.714, 4.137, 5.433], [2.061, 5.628, 10.477], [3.901, 4.243, 11.747], [8.22, 4.936, 9.738], [9.943, 1.676, 7.534], [3.759, 6.862, 12.042], [5.21, 1.019, 7.815], [3.475, 9.519, 12.279], [10.016, 0.832, 23.759], [7.67, 0.578, 18.01], [1.021, 0.76, 15.856], [1.267, 3.225, 21.743], [3.019, 4.642, 22.225], [1.267, 1.98, 23.331], [8.273, 7.224, 23.334], [6.438, 3.735, 18.444], [6.519, 4.643, 22.224], [7.972, 1.324, 19.918], [2.869, 5.683, 16.423], [8.305, 6.777, 19.785], [9.475, 2.73, 14.98], [3.042, 9.171, 18.274], [1.143, 9.892, 17.812], [8.278, 8.474, 21.752], [2.5, 2.424, 19.218], [1.268, 5.753, 21.944], [10.02, 9.888, 22.237], [1.27, 8.474, 21.751], [0.475, 2.778, 19.479], [10.162, 4.58, 20.202], [10.023, 8.521, 23.714], [3.018, 8.522, 23.707], [8.268, 1.977, 23.329], [3.016, 3.275, 23.7], [5.076, 5.29, 17.977], [3.039, 3.991, 17.659], [10.017, 3.273, 23.705], [4.768, 0.504, 21.94], [1.767, 7.594, 18.74], [6.525, 7.648, 19.741], [6.652, 5.12, 20.028], [3.139, 5.322, 20.073], [4.944, 6.376, 19.716], [8.513, 1.985, 16.803], [4.77, 5.757, 21.936], [2.886, 8.05, 16.301], [6.516, 3.274, 23.695], [0.078, 2.257, 17.414], [3.016, 9.891, 22.233], [6.577, 9.283, 18.352], [3.023, 6.08, 23.753], [4.673, 2.774, 17.956], [8.27, 0.5, 21.945], [10.003, 1.18, 20.102], [6.162, 2.299, 19.86], [3.122, 10.177, 20.052], [3.018, 0.834, 23.756], [8.457, 2.96, 18.802], [1.266, 0.502, 21.946], [4.766, 3.23, 21.741], [6.518, 9.891, 22.233], [6.537, 10.305, 20.196], [6.52, 6.08, 23.752], [4.488, 7.812, 18.436], [8.274, 3.225, 21.743], [8.271, 5.753, 21.941], [10.309, 8.14, 17.897], [4.342, 1.336, 19.499], [4.767, 1.98, 23.325], [4.771, 7.226, 23.331], [10.019, 6.078, 23.757], [10.02, 4.64, 22.229], [8.538, 8.665, 18.729], [1.27, 7.225, 23.335], [1.199, 4.578, 18.308], [6.521, 8.522, 23.705], [8.937, 6.265, 17.919], [4.769, 8.479, 21.749], [6.516, 0.834, 23.753], [1.202, 5.978, 19.764], [7.021, 8.368, 12.193], [2.132, 2.847, 16.309], [0.511, 10.22, 16.606], [4.676, 10.488, 18.056], [10.19, 7.296, 20.022], [10.495, 7.586, 13.207], [9.825, 6.546, 13.894], [7.378, 3.624, 16.667], [0.741, 6.862, 16.456], [7.529, 5.98, 14.975], [6.396, 8.46, 16.588], [9.524, 5.082, 16.081], [5.156, 6.89, 16.044], [9.329, 0.945, 13.278], [10.291, 8.872, 13.541], [7.94, 0.996, 15.18], [1.117, 1.98, 16.48], [2.146, 6.886, 16.407], [9.934, 9.468, 16.365], [8.91, 1.574, 14.421]]}, "structure_after_r2SCAN": {"cell_angstrom": [10.5, 10.5, 29.0], "elements": "O O O Si O O Si O O Si Si Si O O Si Si O Si O Si O Si Si Si O O Si O Si O O O Si Si O O Si O O Si O O Si O O O O O O O O O O Si O Si Si O O Si O O O O O O O O Si O O O O O O O Hf Hf Hf Hf Hf Hf O Hf O Hf O O O O Hf O Hf O O O Hf O O Hf O O O O O O Hf Hf O O O O Hf Hf O O O O O O O O O O Hf O O O O O Hf Hf Hf Hf O Hf O Hf O O O O O Hf B O B O O B O O O O O Pm Pm O O O B B O B", "tags": "10010000100000111011110111110010001010000100001011110011000110000111010121122221211111121222112222112211111121212121211121222121221122221212122111111111111111111111", "positions_angstrom": [[1.214, 0.226, 12.766], [1.394, 6.51, 7.498], [8.62, 4.161, 5.241], [0.655, 6.254, 10.923], [8.257, 10.079, 8.78], [5.277, 7.773, 5.712], [3.845, 8.242, 6.28], [9.301, 0.424, 6.679], [4.839, 8.444, 10.148], [4.896, 7.31, 8.991], [1.675, 0.043, 8.866], [8.517, 4.153, 8.369], [9.757, 8.275, 7.412], [2.667, 0.768, 7.829], [8.271, 9.935, 10.421], [7.053, 2.15, 11.033], [5.815, 2.476, 12.032], [6.628, 7.547, 6.566], [4.563, 5.896, 9.711], [2.549, 0.276, 11.914], [4.089, 2.247, 10.014], [8.15, 6.258, 13.703], [4.367, 3.67, 6.283], [4.49, 8.417, 11.738], [9.747, 10.147, 11.076], [10.297, 4.925, 11.305], [8.726, 4.543, 11.239], [0.693, 7.276, 12.179], [2.022, 5.938, 6.116], [6.277, 7.185, 8.133], [7.743, 8.543, 11.119], [3.202, 4.806, 6.149], [3.911, 0.792, 6.819], [8.727, 9.536, 7.33], [6.563, 2.585, 9.539], [3.847, 7.892, 7.884], [10.183, 10.294, 12.649], [3.892, 2.138, 5.861], [4.679, 3.568, 7.873], [0.535, 7.675, 8.219], [0.061, 2.708, 6.41], [8.377, 2.978, 11.45], [7.195, 4.681, 5.911], [7.486, 8.92, 6.499], [1.434, 8.998, 8.462], [0.747, 5.16, 5.399], [7.513, 7.68, 13.371], [3.81, 9.864, 6.038], [0.059, 7.049, 9.644], [7.301, 0.573, 11.015], [5.808, 8.909, 12.502], [3.313, 1.638, 12.359], [7.202, 4.192, 7.449], [10.064, 4.243, 6.06], [7.93, 5.38, 12.35], [3.686, 5.666, 11.069], [5.148, 2.332, 8.801], [7.341, 6.294, 5.85], [0.371, 0.977, 8.665], [4.269, 2.663, 11.571], [2.219, 0.201, 10.348], [2.702, 7.331, 5.526], [9.688, 4.899, 7.512], [8.979, 2.593, 8.485], [5.714, 4.137, 5.433], [2.152, 5.783, 10.611], [3.915, 4.234, 11.769], [8.237, 4.922, 9.746], [9.943, 1.676, 7.534], [4.081, 6.87, 12.097], [5.21, 1.019, 7.815], [3.368, 9.431, 12.227], [10.717, 0.018, 24.03], [8.488, -0.108, 18.248], [1.35, 0.03, 16.003], [1.968, 2.411, 22.014], [3.72, 3.828, 22.495], [1.968, 1.166, 23.602], [8.973, 6.41, 23.605], [7.11, 2.998, 18.748], [7.22, 3.829, 22.494], [8.695, 0.589, 20.206], [3.5, 4.682, 16.573], [8.947, 6.056, 20.014], [9.989, 2.393, 15.256], [3.644, 8.393, 18.566], [1.847, 9.115, 17.848], [8.979, 7.66, 22.022], [3.349, 1.55, 19.559], [1.969, 4.939, 22.214], [10.72, 9.074, 22.508], [1.971, 7.66, 22.021], [1.357, 1.952, 19.836], [10.93, 3.704, 20.473], [10.724, 7.706, 23.984], [3.719, 7.708, 23.978], [8.969, 1.163, 23.6], [3.717, 2.461, 23.97], [5.681, 4.474, 18.286], [3.786, 3.063, 17.841], [10.718, 2.459, 23.975], [5.468, -0.31, 22.211], [2.298, 6.818, 18.93], [7.156, 6.95, 19.853], [7.335, 4.405, 20.3], [3.82, 4.655, 20.45], [5.604, 5.643, 20.024], [9.313, 1.429, 17.156], [5.471, 4.943, 22.206], [3.456, 7.032, 16.437], [7.217, 2.46, 23.966], [0.835, 1.464, 17.764], [3.717, 9.076, 22.504], [7.4, 8.607, 18.522], [3.724, 5.266, 24.023], [5.467, 1.904, 18.192], [8.971, -0.314, 22.215], [10.714, 0.438, 20.389], [6.885, 1.565, 20.182], [3.802, 9.326, 20.323], [3.719, 0.02, 24.026], [9.085, 2.241, 19.076], [1.967, -0.312, 22.217], [5.466, 2.416, 22.011], [7.218, 9.077, 22.503], [7.217, 9.583, 20.43], [7.221, 5.266, 24.022], [4.91, 6.892, 18.693], [8.975, 2.411, 22.013], [8.972, 4.939, 22.211], [10.978, 7.236, 18.02], [5.162, 0.465, 19.773], [5.467, 1.166, 23.596], [5.472, 6.412, 23.601], [10.72, 5.264, 24.027], [10.72, 3.826, 22.499], [9.322, 7.927, 18.995], [1.971, 6.411, 23.606], [2.093, 3.68, 18.681], [7.222, 7.708, 23.975], [9.549, 5.552, 18.102], [5.47, 7.665, 22.019], [7.216, 0.02, 24.024], [1.893, 5.169, 20.036], [7.051, 8.389, 12.309], [2.912, 1.768, 16.617], [1.111, 9.361, 16.686], [5.372, 9.606, 18.321], [10.827, 6.381, 20.347], [10.345, 7.591, 13.202], [9.766, 6.534, 13.929], [8.112, 3.114, 16.988], [1.322, 5.814, 16.597], [7.65, 5.474, 15.003], [7.045, 7.63, 16.921], [9.612, 4.649, 16.012], [5.608, 6.098, 16.491], [9.352, 0.988, 13.327], [9.998, 8.874, 13.436], [8.57, 0.551, 15.526], [1.762, 1.11, 16.767], [2.72, 5.863, 16.524], [10.653, 8.463, 16.431], [9.288, 1.316, 14.671]]}, "notes_on_the_results": {"known_limit": "Where our DFT code holds a lanthanide's 4f shell in the core, it uses pslibrary's PAW files with an added f projector. That projector was set by agreement with VASP, so a repeat in VASP isn't wholly independent. "}, "run_times": ["melt and quench of 2 cells with the learned potential PET-MAD, 64 runs (164 atoms): 3,337 to 7,454 s each on 4 vCPUs (AMD EPYC).", "r²SCAN relaxation in our DFT code, 128 runs (164 atoms): 127 to 736 s each on 16 vCPUs (AMD EPYC, Intel Xeon).", "HSE06 single point in our DFT code, 4 runs (164 atoms): 388 to 731 s each on 16 vCPUs (AMD EPYC, Intel Xeon)."]}